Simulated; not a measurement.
{"formula": "KBa4Sb3O12", "space_group": "Im-3m", "property": "electric field gradients and quadrupole couplings", "method": {"name": "r²SCAN", "program": "dft", "known_error": "In our tests on 74 crystals, 83 quadrupole couplings of various elements lay typically 10% from the measured ones, and within 25% four times in five, though small ones can be far off."}, "notes": ["The gradients are for atoms at rest. Vzz is the tensor's principal value of largest size. A coupling is the size of eQVzz/h, for the isotope's tabulated quadrupole moment Q (Stone, IAEA, INDC(NDS)-0833, 2021). A site's number counts its element's sites in the structure's order.", "Spin–orbit coupling is left out, which can move the gradients at and beside Sb. In our tests it moved some heavy elements' by next to nothing, and Bi's in Bi₂Se₃ by over half.", "The remaining notes are on the crystal's structure and ground state.", "The gap in r²SCAN is typically 20 to 30% too narrow, by our tests."], "values": {"sites": {"K": {"Vzz_1e21_V_per_m2": 0.0}, "Ba": {"Vzz_1e21_V_per_m2": 2.61, "asymmetry": 0.0, "isotope": "137Ba", "quadrupole_coupling_size_MHz": 14.9, "highest_NQR_line_MHz": 7.46}, "Sb": {"Vzz_1e21_V_per_m2": -37.9, "asymmetry": 0.0, "Vzz_axis": "along ⟨100⟩ (towards a neighbouring O)", "isotope": "121Sb", "quadrupole_coupling_size_MHz": 497, "highest_NQR_line_MHz": 149}, "O1": {"Vzz_1e21_V_per_m2": 11.4, "asymmetry": 0.0, "isotope": "17O", "quadrupole_coupling_size_MHz": 7.08, "highest_NQR_line_MHz": 2.12}, "O2": {"Vzz_1e21_V_per_m2": 10.4, "asymmetry": 0.0, "isotope": "17O", "quadrupole_coupling_size_MHz": 6.42, "highest_NQR_line_MHz": 1.93}}}, "structure": {"cell": {"a": 8.437}, "sites": [["K", "2a", 0, 0, 0], ["Ba", "8c", 0.25, 0.25, 0.25], ["Sb", "6b", 0, 0.5, 0.5], ["O", "12d", 0.25, 0, 0.5], ["O", "12e", 0.279, 0, 0]], "relaxed_in": "r²SCAN", "starting_structure": "a calculated one from the Alexandria database"}, "ground_state": {"method": "r²SCAN", "program": "dft", "energy_above_hull_meV_per_atom": 14, "magnetic_order": "none"}, "notes_on_the_results": {"notes": ["Among the atoms of Sb, Vzz lies along 3 different directions.", "By Löwdin's projections, Sb's p orbital along the axis of Vzz holds 0.60 electrons, and the two across it 0.59 each on average. These counts move charge from anions to cations, so they compare only between sites with like neighbours, and to about 0.03 electron. In our tests an imbalance of under 0.2 electron followed the gradient poorly."]}, "run_times": {"this_property": ["r²SCAN single point with electric field gradients (20 atoms, 5×5×5 k-mesh): 11 s on 4 vCPUs (Intel Xeon).", "r²SCAN single point (20 atoms, 5×5×5 k-mesh): 16 s on 4 vCPUs (Intel Xeon).", "Together these used 1.8 vCPU-minutes."]}}